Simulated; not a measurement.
{"material": "β-In₀.₅Ga₁.₅O₃/β-Al₀.₂₅In₀.₅Ga₁.₂₅O₃ on β-In₀.₅Ga₁.₅O₃(−201)", "family": "junctions of β-Ga₂O₃'s alloys", "design": {"substrate": "beta-In0.5Ga1.5O3", "face": "-201", "first": "beta-In0.5Ga1.5O3", "second": "beta-Al0.25In0.5Ga1.25O3"}, "junction": "β-In₀.₅Ga₁.₅O₃/β-Al₀.₂₅In₀.₅Ga₁.₂₅O₃ on β-In₀.₅Ga₁.₅O₃(−201)", "structure": "β-gallia", "substrate": "β-In₀.₅Ga₁.₅O₃", "face": "(−201)", "method": {"program": "dft", "version": "0.2.0 for most permittivities and relaxations of superlattices", "settings": "PAW at 520 eV. Each layer is relaxed in r²SCAN as a strained bulk crystal. Its band edges are those of a dielectric-dependent hybrid, which is PBE0 with its share of exact exchange set once to the inverse of the layer's electronic permittivity in r²SCAN. r²SCAN adds the shifts from a finer k-mesh and from spin–orbit coupling. The potentials at the atoms of an r²SCAN superlattice line up the two layers, whose middles are held while the interfaces relax, and the barriers are the mean of its two interfaces'."}, "check_against_measurements": {"summary": "The barrier for electrons was compared with 10 measured junctions of β-(Al,Ga)₂O₃ on β-Ga₂O₃ (Bhuiyan et al., 2020, 2021 and 2023; Wakabayashi et al., 2018), each a valence offset from photoemission plus measured gaps, with up to 52% Al, which was rounded to eighths. Its mean error was 0.07 eV in a value and 0.12 eV in a change between two junctions, but nine of the ten come from one laboratory and are uncertain by 0.15 to 0.2 eV, and four are on (100), which isn't offered here since its calculated value depends by up to 0.2 eV on where the alloy's cell is cut. The barrier for holes, on which the type of alignment rests, failed its check, and the face's effect, alloys with In or more Al, other substrates and the gaps are unchecked.", "properties": {"barrier for electrons": {"bar": "met", "least_change_taken_as_resolved": "0.2 eV"}}, "failed": {"barrier for holes": "an error in a change of 0.133 eV, against a bar of 0.06 and 0.125 for predicting no change"}}, "warnings": "An alloy is one small ordered cell, the interfaces are undoped, and the atoms don't vibrate. Whether a layer could be grown, or would relax its strain, separate or take another structure, is untested.", "definitions": "The barrier for electrons is the second layer's conduction edge less the first's, and that for holes is the first's valence edge less the second's. Of the four methods, the last is the result, and the only one that the check against measurements speaks of. The substrate only sets the lattice in the plane. Strain is positive under tension, against a lattice that in an alloy is interpolated linearly between calculated ones.", "barriers_from_the_first_layer_into_the_second_eV": {"r²SCAN": {"electrons": 0.136, "holes": -0.1}, "HSE06": {"electrons": 0.117, "holes": -0.105}, "dielectric-dependent hybrid": {"electrons": 0.143, "holes": -0.059}, "that hybrid with spin–orbit coupling": {"electrons": 0.143, "holes": -0.059}}, "calculated_alignment": "between straddling and staggered, as one barrier is under 0.1 eV", "layers": [{"material": "β-In₀.₅Ga₁.₅O₃", "is_an_ordered_model_of_an_alloy": true, "strains_along_the_cell_vectors_in_the_plane_percent": [0.0, 0.0], "principal_strains_in_the_plane_percent": [-0.0, 0.0], "strain_along_the_growth_percent": 0.11, "mean_bonds_A": {"In–O": 2.15, "Ga–O": 2.028, "Ga–O in tetrahedra": 1.851}, "electronic_permittivity_r2scan": 3.85, "share_of_exact_exchange": 0.26, "orbitals_of_the_edges_r2scan": {"valence": {"O 2p": 0.986, "Ga 3d": 0.011}, "conduction": {"O 2s": 0.296, "O 2p": 0.023, "In 5s": 0.194, "Ga 4s": 0.473, "Ga 4p": 0.011}}, "gap_eV": {"r²SCAN": 2.492, "HSE06": 3.605, "dielectric-dependent hybrid": 4.42, "that hybrid with spin–orbit coupling": 4.421}, "structure_before_relaxing_A": {"symbols": ["O", "O", "O", "O", "O", "O", "O", "O", "O", "O", "O", "O", "In", "Ga", "In", "Ga", "Ga", "Ga", "Ga", "Ga"], "cell": [[15.257528, 0.0, 0.0], [0.0, 3.133, 0.0], [3.497942, 0.0, 4.768626]], "positions": [[3.398606, 0.0, 1.034792], [11.02737, 1.5665, 1.034792], [13.509583, 0.0, 1.049098], [5.880819, 1.5665, 1.049098], [8.494688, 0.0, 1.263686], [16.123452, 1.5665, 1.263686], [10.260782, 0.0, 3.50494], [2.632018, 1.5665, 3.50494], [5.245887, 0.0, 3.719528], [12.874651, 1.5665, 3.719528], [15.356864, 0.0, 3.733834], [7.7281, 1.5665, 3.733834], [5.208547, 0.0, 0.028612], [12.837311, 1.5665, 0.028612], [13.546923, 0.0, 4.740014], [5.918159, 1.5665, 4.740014], [15.231058, 0.0, 1.835921], [7.602294, 1.5665, 1.835921], [3.524412, 0.0, 2.932705], [11.153176, 1.5665, 2.932705]]}, "structure_after_relaxing_A": {"symbols": ["O", "O", "O", "O", "O", "O", "O", "O", "O", "O", "O", "O", "In", "Ga", "In", "Ga", "Ga", "Ga", "Ga", "Ga"], "cell": [[15.257528, 0.0, 0.0], [0.0, 3.133, 0.0], [3.520369, 0.0, 4.773967]], "positions": [[3.252927, 0.0, 1.079711], [11.217324, 1.5665, 1.049634], [13.636042, -0.0, 0.980652], [5.892024, 1.5665, 1.149895], [8.403776, 0.0, 1.355759], [16.091821, 1.5665, 1.270778], [10.374121, -0.0, 3.418208], [2.686076, 1.5665, 3.503189], [5.141855, 0.0, 3.793314], [12.885873, 1.5665, 3.624072], [15.52497, -0.0, 3.694256], [7.560573, 1.5665, 3.724333], [5.153892, -0.0, -0.015761], [12.973569, 1.5665, -0.005196], [13.624005, 0.0, 4.789728], [5.804328, 1.5665, 4.779163], [15.286246, -0.0, 1.830421], [7.550317, 1.5665, 1.867712], [3.49165, 0.0, 2.943546], [11.227579, 1.5665, 2.906255]]}}, {"material": "β-Al₀.₂₅In₀.₅Ga₁.₂₅O₃", "is_an_ordered_model_of_an_alloy": true, "strains_along_the_cell_vectors_in_the_plane_percent": [0.46, 0.51], "principal_strains_in_the_plane_percent": [0.46, 0.51], "strain_along_the_growth_percent": -0.35, "mean_bonds_A": {"In–O": 2.15, "Al–O": 1.981, "Ga–O": 2.03, "Ga–O in tetrahedra": 1.852}, "electronic_permittivity_r2scan": 3.75, "share_of_exact_exchange": 0.267, "orbitals_of_the_edges_r2scan": {"valence": {"O 2p": 0.985, "Ga 3d": 0.01}, "conduction": {"O 2s": 0.288, "O 2p": 0.051, "In 5s": 0.214, "In 5p": 0.005, "Al 3s": 0.042, "Ga 4s": 0.389, "Ga 4p": 0.009}}, "gap_eV": {"r²SCAN": 2.528, "HSE06": 3.617, "dielectric-dependent hybrid": 4.504, "that hybrid with spin–orbit coupling": 4.506}, "structure_before_relaxing_A": {"symbols": ["O", "O", "O", "O", "O", "O", "O", "O", "O", "O", "O", "O", "In", "Al", "In", "Ga", "Ga", "Ga", "Ga", "Ga"], "cell": [[15.257528, 0.0, 0.0], [0.0, 3.133, 0.0], [3.47339, 0.0, 4.735601]], "positions": [[3.393278, 0.0, 1.027625], [11.022042, 1.5665, 1.027625], [13.504182, 0.0, 1.041832], [5.875418, 1.5665, 1.041832], [8.488182, 0.0, 1.254934], [16.116946, 1.5665, 1.254934], [10.242736, 0.0, 3.480667], [2.613972, 1.5665, 3.480667], [5.226737, 0.0, 3.693769], [12.8555, 1.5665, 3.693769], [15.33764, 0.0, 3.707975], [7.708876, 1.5665, 3.707975], [5.2084, 0.0, 0.028414], [12.837164, 1.5665, 0.028414], [13.522518, 0.0, 4.707187], [5.893754, 1.5665, 4.707187], [15.221606, 0.0, 1.823206], [7.592842, 1.5665, 1.823206], [3.509313, 0.0, 2.912395], [11.138076, 1.5665, 2.912395]]}, "structure_after_relaxing_A": {"symbols": ["O", "O", "O", "O", "O", "O", "O", "O", "O", "O", "O", "O", "In", "Al", "In", "Ga", "Ga", "Ga", "Ga", "Ga"], "cell": [[15.257528, 0.0, 0.0], [0.0, 3.133, 0.0], [3.534889, 0.0, 4.733034]], "positions": [[3.239127, 0.0, 1.08124], [11.30322, 1.5665, 1.023977], [13.62366, 0.0, 0.923233], [5.911419, 1.5665, 1.117912], [8.429225, 0.0, 1.340031], [16.071616, 1.5665, 1.266345], [10.40176, 0.0, 3.373932], [2.639961, 1.5665, 3.515843], [5.122258, 0.0, 3.755992], [12.930342, 1.5665, 3.598277], [15.570717, 0.0, 3.677178], [7.55872, 1.5665, 3.689886], [5.14184, 0.0, -0.018661], [12.971244, 1.5665, -0.002074], [13.677886, 0.0, 4.761013], [5.794598, 1.5665, 4.739696], [15.25526, 0.0, 1.816197], [7.565096, 1.5665, 1.836044], [3.446658, 0.0, 2.949827], [11.269558, 1.5665, 2.884457]]}}], "superlattice": {"thicknesses_A": {"β-Al₀.₂₅In₀.₅Ga₁.₂₅O₃": 14.2, "β-In₀.₅Ga₁.₅O₃": 14.3}, "atoms_held": [1, 4, 7, 10, 13, 16, 19, 22, 25, 28, 31, 34, 37, 40, 43, 46, 49, 52, 55, 58, 61, 64, 67, 70, 73, 76, 79, 82, 85, 88, 91, 94, 97, 100, 103, 106, 109, 112, 115, 118], "structure_before_relaxing_A": {"symbols": ["O", "O", "O", "O", "O", "O", "O", "O", "O", "O", "O", "O", "O", "O", "O", "O", "O", "O", "O", "O", "O", "O", "O", "O", "O", "O", "O", "O", "O", "O", "O", "O", "O", "O", "O", "O", "In", "In", "In", "Al", "Al", "Al", "In", "In", "In", "Ga", "Ga", "Ga", "Ga", "Ga", "Ga", "Ga", "Ga", "Ga", "Ga", "Ga", "Ga", "Ga", "Ga", "Ga", "O", "O", "O", "O", "O", "O", "O", "O", "O", "O", "O", "O", "O", "O", "O", "O", "O", "O", "O", "O", "O", "O", "O", "O", "O", "O", "O", "O", "O", "O", "O", "O", "O", "O", "O", "O", "In", "In", "In", "Ga", "Ga", "Ga", "In", "In", "In", "Ga", "Ga", "Ga", "Ga", "Ga", "Ga", "Ga", "Ga", "Ga", "Ga", "Ga", "Ga", "Ga", "Ga", "Ga"], "cell": [[15.257528, 0.0, 0.0], [0.0, 3.133, 0.0], [5.908246, 0.0, 28.521003]], "positions": [[3.239127, 0.0, 1.08124], [6.774016, 0.0, 5.814274], [10.308905, 0.0, 10.547308], [11.30322, 1.5665, 1.023977], [14.838109, 1.5665, 5.757011], [3.11547, 1.5665, 10.490045], [13.62366, 0.0, 0.923233], [1.901021, 0.0, 5.656267], [5.43591, 0.0, 10.389301], [5.911419, 1.5665, 1.117912], [9.446308, 1.5665, 5.850946], [12.981197, 1.5665, 10.58398], [8.429225, 0.0, 1.340031], [11.964114, 0.0, 6.073065], [15.499003, 0.0, 10.806099], [0.814088, 1.5665, 1.266345], [4.348977, 1.5665, 5.999379], [7.883866, 1.5665, 10.732413], [10.40176, 0.0, 3.373932], [13.936649, 0.0, 8.106966], [17.471538, 0.0, 12.84], [2.639961, 1.5665, 3.515843], [6.17485, 1.5665, 8.248877], [9.709739, 1.5665, 12.981911], [5.122258, 0.0, 3.755992], [8.657147, 0.0, 8.489026], [12.192036, 0.0, 13.22206], [12.930342, 1.5665, 3.598277], [16.465231, 1.5665, 8.331311], [4.742592, 1.5665, 13.064345], [15.570717, 0.0, 3.677178], [3.848078, 0.0, 8.410212], [7.382967, 0.0, 13.143246], [7.55872, 1.5665, 3.689886], [11.093609, 1.5665, 8.42292], [14.628498, 1.5665, 13.155954], [11.050086, 0.0, 28.502342], [8.676729, 0.0, 4.714373], [12.211618, 0.0, 9.447407], [18.87949, 1.5665, 28.518929], [1.248605, 1.5665, 4.73096], [4.783494, 1.5665, 9.463994], [13.677886, 0.0, 4.761013], [17.212775, 0.0, 9.494047], [5.490136, 0.0, 14.227081], [5.794598, 1.5665, 4.739696], [9.329487, 1.5665, 9.47273], [12.864376, 1.5665, 14.205764], [15.25526, 0.0, 1.816197], [3.532621, 0.0, 6.549231], [7.06751, 0.0, 11.282265], [7.565096, 1.5665, 1.836044], [11.099985, 1.5665, 6.569078], [14.634874, 1.5665, 11.302112], [3.446658, 0.0, 2.949827], [6.981547, 0.0, 7.682861], [10.516436, 0.0, 12.415895], [11.269558, 1.5665, 2.884457], [14.804447, 1.5665, 7.617491], [3.081808, 1.5665, 12.350525], [13.857594, 0.0, 15.278813], [17.377963, 0.0, 20.05278], [5.640804, 0.0, 24.826747], [6.564463, 1.5665, 15.248736], [10.084832, 1.5665, 20.022703], [13.605201, 1.5665, 24.79667], [8.983181, 0.0, 15.179754], [12.50355, 0.0, 19.953721], [16.023919, 0.0, 24.727688], [16.496691, 1.5665, 15.348997], [4.759532, 1.5665, 20.122964], [8.279901, 1.5665, 24.896931], [3.750915, 0.0, 15.554861], [7.271284, 0.0, 20.328828], [10.791653, 0.0, 25.102795], [11.43896, 1.5665, 15.46988], [14.959329, 1.5665, 20.243847], [18.479698, 1.5665, 25.017814], [5.72126, 0.0, 17.61731], [9.241629, 0.0, 22.391277], [12.761998, 0.0, 27.165244], [13.290743, 1.5665, 17.702291], [16.811112, 1.5665, 22.476258], [20.331481, 1.5665, 27.250225], [15.746522, 0.0, 17.992416], [19.266891, 0.0, 22.766383], [7.529732, 0.0, 27.54035], [8.233012, 1.5665, 17.823174], [11.753381, 1.5665, 22.597141], [15.27375, 1.5665, 27.371108], [10.872109, 0.0, 17.893358], [14.392478, 0.0, 22.667325], [17.912847, 0.0, 27.441292], [18.16524, 1.5665, 17.923435], [6.428081, 1.5665, 22.697402], [9.94845, 1.5665, 27.471369], [15.758559, 0.0, 14.183341], [4.0214, 0.0, 18.957308], [7.541769, 0.0, 23.731275], [8.320708, 1.5665, 14.193906], [11.841077, 1.5665, 18.967873], [15.361446, 1.5665, 23.74184], [8.971144, 0.0, 18.98883], [12.491513, 0.0, 23.762797], [10.103636, 0.0, 0.015761], [16.408995, 1.5665, 18.978265], [19.929364, 1.5665, 23.752232], [2.283959, 1.5665, 0.005196], [10.633385, 0.0, 16.029523], [14.153754, 0.0, 20.80349], [17.674123, 0.0, 25.577457], [18.154984, 1.5665, 16.066814], [6.417825, 1.5665, 20.840781], [9.938194, 1.5665, 25.614748], [14.096317, 0.0, 17.142648], [17.616686, 0.0, 21.916615], [5.879527, 0.0, 26.690582], [6.574718, 1.5665, 17.105357], [10.095087, 1.5665, 21.879324], [13.615456, 1.5665, 26.653291]]}, "structure_after_relaxing_A": {"symbols": ["O", "O", "O", "O", "O", "O", "O", "O", "O", "O", "O", "O", "O", "O", "O", "O", "O", "O", "O", "O", "O", "O", "O", "O", "O", "O", "O", "O", "O", "O", "O", "O", "O", "O", "O", "O", "In", "In", "In", "Al", "Al", "Al", "In", "In", "In", "Ga", "Ga", "Ga", "Ga", "Ga", "Ga", "Ga", "Ga", "Ga", "Ga", "Ga", "Ga", "Ga", "Ga", "Ga", "O", "O", "O", "O", "O", "O", "O", "O", "O", "O", "O", "O", "O", "O", "O", "O", "O", "O", "O", "O", "O", "O", "O", "O", "O", "O", "O", "O", "O", "O", "O", "O", "O", "O", "O", "O", "In", "In", "In", "Ga", "Ga", "Ga", "In", "In", "In", "Ga", "Ga", "Ga", "Ga", "Ga", "Ga", "Ga", "Ga", "Ga", "Ga", "Ga", "Ga", "Ga", "Ga", "Ga"], "cell": [[15.257528, 0.0, 0.0], [0.0, 3.133, 0.0], [5.908246, 0.0, 28.521003]], "positions": [[3.238826, -0.0, 1.077412], [6.774016, 0.0, 5.814274], [10.31534, -0.0, 10.535285], [11.304961, 1.5665, 1.003785], [14.838109, 1.5665, 5.757011], [3.112506, 1.5665, 10.488372], [13.632139, -0.0, 0.9082], [1.901021, 0.0, 5.656267], [5.430546, -0.0, 10.384539], [5.91037, 1.5665, 1.120909], [9.446308, 1.5665, 5.850946], [12.976248, 1.5665, 10.589152], [8.435722, 0.0, 1.332588], [11.964114, 0.0, 6.073065], [15.495225, -0.0, 10.802221], [0.817141, 1.5665, 1.25873], [4.348977, 1.5665, 5.999379], [7.88464, 1.5665, 10.735749], [10.403309, -0.0, 3.367213], [13.936649, 0.0, 8.106966], [17.465774, -0.0, 12.838406], [2.639051, 1.5665, 3.514293], [6.17485, 1.5665, 8.248877], [9.764231, 1.5665, 12.953772], [5.119878, -0.0, 3.756967], [8.657147, 0.0, 8.489026], [12.223448, 0.0, 13.227604], [12.927321, 1.5665, 3.589876], [16.465231, 1.5665, 8.331311], [4.726642, 1.5665, 13.067821], [15.569809, -0.0, 3.673695], [3.848078, 0.0, 8.410212], [7.339915, -0.0, 13.137529], [7.56013, 1.5665, 3.686131], [11.093609, 1.5665, 8.42292], [14.644378, 1.5665, 13.157578], [11.050114, -0.0, 28.501198], [8.676729, 0.0, 4.714373], [12.215584, -0.0, 9.439719], [18.890293, 1.5665, 28.505253], [1.248605, 1.5665, 4.73096], [4.780016, 1.5665, 9.458387], [13.675152, -0.0, 4.753721], [17.212775, 0.0, 9.494047], [5.453447, -0.0, 14.242722], [5.794515, 1.5665, 4.735818], [9.329487, 1.5665, 9.47273], [12.885943, 1.5665, 14.214632], [15.260243, 0.0, 1.810089], [3.532621, 0.0, 6.549231], [7.059801, -0.0, 11.273675], [7.570114, 1.5665, 1.828419], [11.099985, 1.5665, 6.569078], [14.633292, 1.5665, 11.30399], [3.445907, -0.0, 2.94594], [6.981547, 0.0, 7.682861], [10.563505, 0.0, 12.394977], [11.267125, 1.5665, 2.867297], [14.804447, 1.5665, 7.617491], [3.074255, 1.5665, 12.346798], [13.858595, 0.0, 15.282844], [17.377963, 0.0, 20.05278], [5.634408, 0.0, 24.839193], [6.562714, 1.5665, 15.269145], [10.084832, 1.5665, 20.022703], [13.608508, 1.5665, 24.798229], [8.975204, 0.0, 15.194224], [12.50355, 0.0, 19.953721], [16.029439, 0.0, 24.732464], [16.498438, 1.5665, 15.345583], [4.759532, 1.5665, 20.122964], [8.284963, 1.5665, 24.891571], [3.745032, -0.0, 15.562517], [7.271284, 0.0, 20.328828], [10.795767, 0.0, 25.106768], [11.436563, 1.5665, 15.477843], [14.959329, 1.5665, 20.243847], [18.479064, 1.5665, 25.01446], [5.720161, 0.0, 17.624528], [9.241629, 0.0, 22.391277], [12.767532, 0.0, 27.166419], [13.29222, 1.5665, 17.704372], [16.811112, 1.5665, 22.476258], [20.278121, 1.5665, 27.279937], [15.749355, 0.0, 17.99162], [19.266891, 0.0, 22.766383], [7.499145, -0.0, 27.535334], [8.236117, 1.5665, 17.83131], [11.753381, 1.5665, 22.597141], [15.289278, 1.5665, 27.367914], [10.873074, 0.0, 17.89715], [14.392478, 0.0, 22.667325], [17.955909, 0.0, 27.446827], [18.164072, 1.5665, 17.927104], [6.428081, 1.5665, 22.697402], [9.933046, 1.5665, 27.469617], [15.759104, 0.0, 14.184093], [4.0214, 0.0, 18.957308], [7.538184, 0.0, 23.738392], [8.309923, 1.5665, 14.207375], [11.841077, 1.5665, 18.967873], [15.364594, 1.5665, 23.747047], [8.973772, 0.0, 18.995798], [12.491513, 0.0, 23.762797], [10.140351, 0.0, -0.00034], [16.409079, 1.5665, 18.982487], [19.929364, 1.5665, 23.752232], [2.263027, 1.5665, -0.002904], [10.628375, -0.0, 16.035423], [14.153754, 0.0, 20.80349], [17.681772, 0.0, 25.585562], [18.150478, 1.5665, 16.074228], [6.417825, 1.5665, 20.840781], [9.939909, 1.5665, 25.612675], [14.097321, 0.0, 17.146833], [17.616686, 0.0, 21.916615], [5.833211, -0.0, 26.711995], [6.577138, 1.5665, 17.122741], [10.095087, 1.5665, 21.879324], [13.622848, 1.5665, 26.656909]]}}, "run_times": ["r²SCAN relaxation of a strained layer in the DFT code, 2 runs (20 atoms): 65 to 76 s each on 16 vCPUs (AMD EPYC, Intel Xeon).", "r²SCAN bands and permittivity of a strained layer in the DFT code, 2 runs (20 atoms): 61 to 75 s each on 16 vCPUs (AMD EPYC).", "r²SCAN, HSE06, dielectric-dependent hybrid and spin–orbit levels of a strained layer in the DFT code, 2 runs (20 atoms): 51 to 52 s each on 16 vCPUs (AMD EPYC).", "r²SCAN relaxation of the superlattice (120 atoms): 71 s on 16 vCPUs (AMD EPYC)."]}